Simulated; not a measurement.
{"formula": "Sc3Mg", "space_group": "P6_3/mmc", "property": "electric field gradients and quadrupole couplings", "method": {"name": "r²SCAN", "program": "dft", "known_error": "In our tests on 74 crystals, none a known magnet or with a U, 83 quadrupole couplings lay typically 10% from the measured ones, but small ones can be far off, and in four salts with nearly degenerate d orbitals Fe's Mössbauer splittings were mostly 1.6 to 3 times too large."}, "notes": ["The gradients are for atoms at rest. Vzz is the tensor's principal value of largest size. A coupling is the size of eQVzz/h, for the isotope's tabulated quadrupole moment Q (Stone, IAEA, INDC(NDS)-0833, 2021).", "The gradients are those of the magnetic state, whose order, uneven filling of the orbitals or slight distortion can give a site a gradient or an asymmetry that the structure's symmetry forbids. Where it makes a site's atoms differ, the largest is given. An NQR line leaves out the hyperfine field of that order, which would split it.", "The remaining notes are on the crystal's structure and ground state.", "r²SCAN can give a metal moments that are too large, or that the real one lacks, and can choose the wrong order."], "caution": "Some of these results are doubtful; see the notes after them.", "values": {"sites": {"Sc": {"Vzz_1e21_V_per_m2": 0.68, "asymmetry": 0.08, "Vzz_axis": "at right angles to c (towards a neighbouring Mg)", "isotope": "45Sc", "quadrupole_coupling_size_MHz": 3.61, "highest_NQR_line_MHz": 0.774}, "Mg": {"Vzz_1e21_V_per_m2": 0.02}}}, "structure": {"cell": {"a": 6.49, "c": 5.324}, "sites": [["Sc", "6h", 0.8325, 0.665, 0.25], ["Mg", "2c", "1/3", "2/3", 0.25]], "relaxed_in": "r²SCAN", "starting_structure": "a calculated one from the Alexandria database"}, "ground_state": {"method": "r²SCAN", "program": "dft", "energy_above_hull_meV_per_atom": 34, "magnetic_order": "ferromagnetic", "kind_of_order_is_decided_in_this_method": false}, "notes_on_the_results": {"notes": ["Among the atoms of Sc, Vzz lies along 3 different directions.", "At Mg, a coarser mesh of k-points may change the gradient by up to a quarter, or by 0.04 × 10²¹ V/m² where it is small.", "At Mg the asymmetry comes out as 0.00, and 25Mg's coupling and highest NQR line as 0.113 and 0.034 MHz. Only Vzz is given as a value, and it shows only that the gradient is near zero, since in a metal so small a one may be mostly the k-mesh's noise.", "The remaining notes are on the crystal's structure and ground state.", "Another structure of this formula, one from Alexandria in space group P4/mmm, lies 11 meV per atom below the crystal.", "The magnetic order is undecided, since the lowest states are too close to rank with confidence."]}, "run_times": {"this_property": ["r²SCAN single point with electric field gradients, 2 runs (8 atoms, spin-polarised): 29 s (1,200 k-points) and 47 s (2,704 k-points) on 16 vCPUs (Intel Xeon)."]}}